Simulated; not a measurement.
{"formula": "TeSeO4", "space_group": "Cc", "property": "Seebeck coefficient against doping and temperature", "of": {"carriers": "electrons"}, "method": {"name": "Boltzmann equation at a constant relaxation time, on r²SCAN's bands with spin–orbit coupling", "program": "The DFT code and BoltzTraP2 26.3.1", "known_error": "In our only tests with gaps over 1 eV in r²SCAN, on three oxides and TiCoSb, whose gaps reach 2.2 eV, it fell short of all 14 measured coefficients, typically by a third."}, "notes": ["BoltzTraP2 interpolated the bands from 633 k-points that symmetry leaves distinct, and misses further points near the edges by about 2 meV.", "Each mass is that of one parabolic band with as many electrons and the same conductivity or Seebeck coefficient.", "While one sign of carrier conducts, the coefficient depends on how the relaxation time changes with energy, and not on its length. The second set of values has scattering in proportion to the density of states, which in doped crystals missed measurements by more, nearly always falling short, and sometimes had the wrong sign.", "The highest power factor is sought among the dopings of 10¹⁷ to 10²¹ per cm³ that give the coefficient the carriers' own sign, and leave the Fermi level within 0.5 eV of the gap.", "Doping only moves the Fermi level in the static crystal's bands, which is crude at 10²¹ per cm³. Phonon drag and polarons are left out, and whether the crystal can be so doped or so heated isn't calculated.", "The remaining notes are on the crystal's structure and ground state.", "The gap in r²SCAN is typically 20 to 30% too narrow, by our tests.", "With spin–orbit coupling a gap in r²SCAN is usually too narrow, so it needn't be nearer the real one than the gap without."], "caution": "Some of these results are doubtful; see the notes after them.", "structure": {"cell": {"a": 8.078, "b": 12.558, "c": 4.461, "beta": 123.4}, "sites": [["Te", "4a", 0, 0.1107, 0], ["Se", "4a", 0.0015, 0.3777, 0.2584], ["O", "4a", 0.1882, 0.3902, 0.1808], ["O", "4a", 0.3147, 0.1068, 0.3124], ["O", "4a", 0.4979, 0.4528, 0.885], ["O", "4a", 0.4988, 0.2544, 0.8238]], "relaxed_in": "r²SCAN", "starting_structure": "a measured one from the Crystallography Open Database"}, "values": {"net_doping_per_cm3": [1e+18, 1e+19, 1e+20, 1e+21], "seebeck_coefficient_microvolt_per_K": {"300 K": [-598, -400, -206, -48], "600 K": [-669, -470, -273, -93], "900 K": [-709, -510, -313, -124]}, "seebeck_coefficient_with_scattering_by_density_of_states_microvolt_per_K": {"300 K": [-568, -371, -184, -28], "600 K": [-642, -444, -248, -62], "900 K": [-678, -479, -281, -89]}, "seebeck_coefficient_by_axis_microvolt_per_K": {"best conducting": {"300 K": [-601, -403, -209, -49], "600 K": [-671, -473, -276, -94], "900 K": [-711, -512, -315, -125]}, "second": {"300 K": [-566, -368, -174, -37], "600 K": [-638, -440, -244, -78], "900 K": [-684, -486, -290, -112]}, "third": {"300 K": [-607, -410, -225, -41], "600 K": [-681, -483, -285, -87], "900 K": [-714, -516, -317, -122]}}, "conductivity_over_relaxation_time_1e18_per_ohm_m_s": {"300 K": [0.038, 0.38, 3.8, 36], "600 K": [0.037, 0.37, 3.7, 35], "900 K": [0.035, 0.35, 3.5, 32]}, "conductivity_over_relaxation_time_by_axis_1e18_per_ohm_m_s": {"best conducting": {"300 K": [0.099, 0.99, 10, 99], "600 K": [0.099, 0.99, 9.9, 94], "900 K": [0.095, 0.95, 9.5, 88]}, "second": {"300 K": [0.013, 0.13, 1.2, 7.1], "600 K": [0.0096, 0.096, 0.92, 6.7], "900 K": [0.008, 0.08, 0.78, 6.2]}, "third": {"300 K": [0.0025, 0.025, 0.25, 3.1], "600 K": [0.0027, 0.027, 0.28, 2.8], "900 K": [0.0027, 0.027, 0.27, 2.5]}}, "fermi_level_above_the_conduction_band_bottom_eV": {"300 K": [-0.12, -0.06, 0.01, 0.17], "600 K": [-0.28, -0.16, -0.04, 0.16], "900 K": [-0.47, -0.29, -0.1, 0.14]}, "conductivity_mass_in_electron_masses": {"300 K": [0.74, 0.74, 0.74, 0.78], "600 K": [0.76, 0.76, 0.76, 0.81], "900 K": [0.8, 0.8, 0.8, 0.87]}, "seebeck_mass_in_electron_masses": {"300 K": [2.2, 2.2, 2.2, 1.6], "600 K": [1.9, 1.9, 1.9, 1.6], "900 K": [1.8, 1.8, 1.7, 1.6]}, "highest_power_factor_over_relaxation_time_1e10_W_per_m_K2_s": {"300 K": 17, "600 K": 37, "900 K": 54}, "doping_at_that_power_factor_per_cm3": {"300 K": 2e+20, "600 K": 4e+20, "900 K": 6e+20}, "seebeck_coefficient_at_that_power_factor_microvolt_per_K": {"300 K": -154, "600 K": -162, "900 K": -168}, "gap_of_these_bands_eV": 3.28}, "ground_state": {"method": "r²SCAN", "program": "dft", "energy_above_hull_meV_per_atom": 0, "magnetic_order": "none"}, "notes_on_the_results": {"notes": ["The bands have a gap of 3.28 eV, against a gap of 3.41 eV without spin–orbit coupling.", "Within 0.3 eV of their bottom, the conduction bands have minima at a point near k = (0.13, 0.47, 0.37) (2 valleys, with one spin), at a point near k = (0.13, 0.46, 0.37) (2 valleys, with one spin) and at a point near k = (0, 0.5, 0.5) (2 valleys, with one spin, 0.29 eV higher). Here k is in the reciprocal axes of the conventional cell. Valleys with a barrier of under 15 meV between them count as one. Where the coupling parts the spins, a valley that is named for a point may lie beside it.", "The values without an axis are for grains of all orientations side by side. In so low a symmetry the axes are the conductivity's principal ones, which are found anew at each doping and temperature. It can conduct under 5% as well along the third as it does at best, so the coefficient there is of little use.", "The remaining notes are on the crystal's structure and ground state.", "The crystal's structure is within 0.1 Å of space group Ima2.", "The crystal's relaxation began in space group P1 with 12 atoms in the primitive cell, and ended within 0.03 Å of the higher symmetry of space group Cc."]}, "run_times": {"this_property": ["r²SCAN+SOC single point with band energies, 3 runs (12 atoms, 45 k-points): from 99 s (bands at 106 k-points) to 2.2 min (bands at 267 k-points) on 16 vCPUs, summing to 5.8 min.", "BoltzTraP2, band interpolation and Boltzmann transport (12 atoms, 16 bands, 633 irreducible k-points): 14 s on 4 vCPUs (AMD EPYC).", "BoltzTraP2, band interpolation and search for valleys (12 atoms, 16 bands, 633 irreducible k-points): 9 s on 4 vCPUs (AMD EPYC).", "Together these used 95 vCPU-minutes."]}}